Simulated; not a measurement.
{"formula": "BeMnPaO5", "space_group": "C2/c", "property": "Bader charges", "method": {"name": "r²SCAN+U (U = 1.7 eV on Mn), with Bader's analysis of the density", "program": "our DFT code", "known_error": "In our tests on over 100 crystals, our DFT code's and VASP's mean charges of an element differed by 0.01 e in the median, and by about 0.3 e at most, in perchlorates, where our DFT code's match a calculation with all the electrons."}, "notes": ["Sites are numbered by element in the order of the structure's list, and are given only where an element's atoms differ by 0.05 e or more.", "A Bader charge is not an oxidation state: in a salt it's usually smaller, and in an alloy it also counts how the atoms share the space.", "Our own script averages the atoms' charges, and gives any maximum of the density on a bond between two like atoms of a non-metal or metalloid to those atoms.", "The values leave out spin–orbit coupling.", "The remaining notes are on the crystal's structure and ground state.", "Few compounds of Pa have been made, so a missing competing phase is likelier than usual.", "In our tests on oxides, the gap in r²SCAN with a U missed measured ones by 0.5 eV on average, and was about as often too wide as too narrow.", "r²SCAN+U can choose the wrong magnetic order, or give one to a crystal that really has none."], "caution": "The crystal's structure or ground state is in some doubt; see the notes after the results.", "structure": {"cell": {"a": 6.473, "b": 8.648, "c": 6.391, "beta": 99.28}, "sites": [["Be", "4e", 0, 0.2738, 0.25], ["Mn", "4a", 0, 0, 0], ["Pa", "4e", 0, 0.619, 0.25], ["O", "4e", 0, 0.8795, 0.25], ["O", "8f", 0.1602, 0.1566, 0.1563], ["O", "8f", 0.1055, 0.3918, 0.4352]], "relaxed_in": "r²SCAN+U (U = 1.7 eV on Mn)", "starting_structure": "a calculated one from the Alexandria database"}, "values": {"mean_charges_e": {"Be": 1.76, "Mn": 1.83, "Pa": 3.04, "O": -1.33}, "charges_of_unlike_sites_e": {"O1": -1.2, "O2": -1.35, "O3": -1.37}, "mean_basin_volumes_Å3": {"Be": 1.4, "Mn": 8.8, "Pa": 15.2, "O": 12.6}}, "ground_state": {"method": "r²SCAN+U", "program": "our DFT code", "energy_above_hull_meV_per_atom": 75, "magnetic_order": "ferromagnetic", "kind_of_order_is_decided_in_this_method": false}, "notes_on_the_results": {"notes": ["The remaining notes are on the crystal's structure and ground state.", "The crystal's relaxation moved far from the starting structure.", "The magnetic order is undecided, since the lowest states are too close to rank with confidence.", "The gap depends on the order: in r²SCAN+U and on the same k-points, another state, with opposed spins and no net moment, has a gap that is 0.17 eV wider."]}, "run_times": {"this_property": ["Our DFT code, r²SCAN+U single point with Bader charges (16 atoms, 216 k-points, spin-polarised): 36 s on 16 vCPUs (Intel Xeon)."]}}